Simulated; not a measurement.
{"formula": "K2CuVSe4", "space_group": "Fddd", "property": "band gap under pressure", "method": {"name": "r²SCAN+rVV10, from cells of slightly less and more volume with the shape and atoms relaxed, at 0 K", "program": "dft", "known_error": "In our tests of r²SCAN on nine mostly stiff crystals without moments, the gap's dE/d ln V was on average 1.0 eV from the measured one and its dE/dP 7 meV per GPa, though a soft crystal's error per GPa can be many times that."}, "notes": ["The remaining notes are on the crystal's structure and ground state.", "r²SCAN+rVV10 puts Cu's and Ag's filled d levels too high, so such a compound's gap is typically 0.6 to 1.1 eV too narrow, and can close."], "caution": "Some of these results are doubtful; see the notes after them.", "structure": {"origin_choice": 2, "cell": {"a": 5.588, "b": 13.163, "c": 23.234}, "sites": [["K", "16g", 0.125, 0.125, 0.4444], ["Cu", "8a", 0.125, 0.125, 0.125], ["V", "8b", 0.125, 0.125, 0.625], ["Se", "32h", 0.109, 0.2736, 0.9322]], "relaxed_in": "r²SCAN+rVV10", "starting_structure": "a measured one from the Crystallography Open Database"}, "values": {"gap_slope_with_pressure_meV_per_GPa": -4.5, "gap_slope_with_log_volume_eV": 0.1, "least_direct_gap_slope_with_log_volume_eV": 0.04, "hydrostatic_bulk_modulus_GPa": 22.7}, "ground_state": {"method": "r²SCAN+rVV10", "program": "dft", "energy_above_hull_meV_per_atom": 0, "band_gap_eV": 1.16, "magnetic_order": "none"}, "notes_on_the_results": {"notes": ["With 2% less and more volume (steps of 0.02 in ln V), and the shape and atoms relaxed, the pressure changes by +0.48 and −0.43 GPa, which is a bulk modulus of 22.7 GPa. Each 1% of volume changes a by 0.11%, b by 0.49% and c by 0.41%.", "The r²SCAN+rVV10 gap changes by −2 meV when squeezed and by +2 meV when stretched, so dE/d ln V is 0.10 eV and dE/dP is −4.5 meV per GPa.", "The least direct gap changes by −1 meV when squeezed and by +1 meV when stretched, so its dE/d ln V is 0.04 eV and its dE/dP is −1.8 meV per GPa.", "A slope of under 1 eV in the volume is within the method's error, so even its sign is unsure."]}, "run_times": {"this_property": ["r²SCAN+rVV10 relaxation in a fixed cell, 6 runs (16 atoms, 120 k-points): from 17 s (1 step) to 33 s (4 steps) on 16 vCPUs (AMD EPYC), summing to 2.4 min.", "r²SCAN+rVV10 single point with band energies, 3 runs (16 atoms, 20 k-points, bands at 24 k-points): 11 to 15 s each on 16 vCPUs (AMD EPYC), summing to 37 s.", "Together these used 48 vCPU-minutes."]}}